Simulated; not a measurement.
{"formula": "La3Cu3In", "space_group": "Cmcm", "property": "plasma frequency and Fermi velocity", "method": {"name": "r²SCAN", "program": "The DFT code and BoltzTraP2 26.3.1", "known_error": "In our tests on 28 metals, its plasma frequencies missed the measured ones by 13% in the median and were mostly too high, most of all in the magnets Fe and FeSn, at 1.7 and 2.6 times the measured."}, "notes": ["BoltzTraP2 interpolated the bands from 1910 irreducible k-points. The sums over the Fermi surface are at 300 K, without spin–orbit coupling. The plasma frequency is Drude's, unscreened. All electrons are taken to have one mean free path λ, which isn't calculated. Correlations that make electrons heavier are left out."], "structure": {"cell": {"a": 4.455, "b": 10.65, "c": 14.252}, "sites": [["La", "4c", 0, 0.0178, 0.25], ["La", "8f", 0, 0.2979, 0.1022], ["Cu", "4c", 0, 0.7148, 0.25], ["Cu", "8f", 0, 0.4131, 0.5997], ["In", "4a", 0, 0, 0]], "relaxed_in": "r²SCAN", "starting_structure": "a calculated one from the Alexandria database"}, "values": {"plasma_frequency_eV": 2.52, "rms_fermi_velocity_1e5_m_per_s": 2.53, "resistivity_times_mean_free_path_1e-16_ohm_m2": 22.1, "lowest_plasma_frequency_eV": 2.32, "highest_plasma_frequency_eV": 2.89, "resistivity_times_mean_free_path_along_best_axis_1e-16_ohm_m2": 17.1, "resistivity_times_mean_free_path_along_worst_axis_1e-16_ohm_m2": 26.3}, "ground_state": {"method": "r²SCAN", "program": "dft", "energy_above_hull_meV_per_atom": 34, "magnetic_order": "none"}, "notes_on_the_results": {"notes": ["The plasma frequency is 2.89 eV along a, 2.33 along c and 2.32 along b, with a root mean square of 2.52. On their own k-mesh, these sums have 0.92 states per eV and atom at the Fermi level.", "The resistivity times λ is 17.1 × 10⁻¹⁶ Ω m² along a, 25.3 along b and 26.3 along c, with a harmonic mean of 22.1."]}, "run_times": {"this_property": ["r²SCAN single point with band energies, 11 runs (14 atoms, 180 k-points): from 10 s (bands at 60 k-points) to 72 s (bands at 836 k-points) on 16 vCPUs (AMD EPYC), summing to 8.7 min.", "BoltzTraP2, band interpolation and Boltzmann transport, 5 runs (14 atoms, 10 bands): from 2 s (60 irreducible k-points) to 19 s (1,910 irreducible k-points) on 4 vCPUs (Intel Xeon), summing to 31 s.", "Together these used 2.4 vCPU-hours."]}}